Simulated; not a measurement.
{"formula": "Ru3Sn7", "space_group": "Im-3m", "property": "relaxed structure and ground state", "method": {"name": "rVV10", "program": "VASP 6.6.1", "in_general": "The crystal is relaxed with density functional theory in VASP, a plane-wave PAW code, using rVV10, a nonlocal van der Waals functional, with spin. DFT starts from a learned potential's guess (PET-MAD or PET-OMat) where that lies near the starting structure, and from the starting structure too where the guess goes far. A few collinear magnetic orders are tried wherever a moment survives, and the relaxation keeps the starting symmetry unless such an order lowers it. All this is at 0 K, for perfectly ordered crystals, without zero-point energy, spin–orbit coupling or a Hubbard U. VASP gives the energies, forces and stresses, and our own optimiser moves the atoms and the cell, with the stress corrected for the finite cutoff."}, "structure": {"cell": {"a": 9.57}, "sites": [["Ru", "12e", 0.345, 0, 0], ["Sn", "12d", 0.25, 0, 0.5], ["Sn", "16f", 0.1607, 0.1607, 0.1607]], "relaxed_in": "rVV10", "starting_structure": "a measured one from the Crystallography Open Database", "before_relaxation": {"space_group": "Im-3m", "cell": {"a": 9.353}, "sites": [["Ru", "12e", 0.3451, 0, 0], ["Sn", "12d", 0.25, 0, 0.5], ["Sn", "16f", 0.1611, 0.1611, 0.1611]]}}, "values": {"volume_Å3_per_atom": 21.91, "density_g_per_cm3": 8.59, "formation_energy_eV_per_atom": -0.132, "band_gap_eV": 0.0, "magnetic_order": "none"}, "measured": ["Measured at an unlisted temperature: a = 9.353 Å (Eriksson and Lanner, Acta Crystallographica E, 2001; COD 2200583). The relaxed volume is 7.1% larger. In the measured cell, the relaxed fractional coordinates put every atom within 0.01 Å of its measured place."], "notes_on_the_results": {"notes": ["Relaxed Ru₃Sn₇: space group Im-3m, 20 atoms in the primitive cell, 21.91 Å³ per atom, 8.59 g/cm³", "Neighbours: Ru has 8 Sn (4 at 2.80 and 4 at 2.82 Å) and 1 Ru at 2.97 Å. Sn1 has 4 Ru at 2.82 Å and 4 Sn at 3.38 Å. Sn2 has 3 Ru at 2.80 Å and 4 Sn (1 at 2.96 and 3 at 3.08 Å).", "Formation energy: −0.132 eV per atom, from hcp Ru (space group P6_3/mmc) and grey Sn (space group Fd-3m).", "Magnetism: no moments. No lower state came from starting with parallel spins.", "Band gap (rVV10): none, so it is a metal. The density of states at the Fermi level, averaged over about 0.1 eV, is 0.43 per eV per atom."]}, "run_times": {"this_calculation": ["VASP, rVV10 single point, 5 runs (20 atoms): from 1.8 min (4×4×4 k-mesh, light settings) to 3.0 min (4×4×4 k-mesh) on 32 vCPUs, summing to 12 min.", "The learned potential PET-OMat, finite-difference Hessian to precondition DFT's relaxation (20 atoms): 8 s on 4 vCPUs (Intel Xeon).", "VASP, rVV10 relaxation (20 atoms, 3×3×3 k-mesh, 3 steps): 3.0 min on 32 vCPUs (Intel Xeon).", "VASP, rVV10 single point with band energies (20 atoms, 5×5×5 k-mesh, bands at 32 k-points): 9.1 min on 32 vCPUs (AMD EPYC).", "Together these used 13 vCPU-hours."]}}